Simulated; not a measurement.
{"material": "amorphous SiO₂/largely crystalline HfO₂ with an oxide layer of Bi, at 10.9×10¹⁴ cations/cm²", "family": "thinner and thicker dipole layers between amorphous silica and largely crystalline hafnia", "design": {"dopant": "Bi", "codopant": null, "share": 50, "cations": 12}, "added_cations_1e14_per_cm2": {"Bi": 10.88}, "method": "Learned potentials made this structure. NEP89 quenched the two films, and PET-MAD relaxed them, and then, with every mass set to 25 u, melted the middle of the stack at 5000 K, held it at 3200 K for 4.5 ps, cooled it to 1400 K in 9 ps and then to 100 K, and relaxed it. r²SCAN at 500 eV (PAW, Γ point, dipole correction) then relaxed it for up to 12 steps, towards 0.12 eV/Å. Atoms tagged 0 stayed where the potentials put them, and those tagged 2 moved as one body. The undoped stacks' and crystalline oxides' values were calculated beforehand in the DFT code, with the same PAW files. A threshold shift is the vacuum step of a blank, which is the same stack with a layer of HfO₂, less this stack's. The blank's layer has as many cations as this one. What HSE06 adds to the blank is taken from a blank with eight. No cell was tested for whether bonds still join the silica to the hafnia.", "check_against_measurements": "At this dose the method failed its check. With La, Al and Y, mean shifts from the blank were 0.37 V off, where predicting no shift gives 0.29, though the three came out in the measured order. From the stack with no layer, which wasn't the check's zero, they were 0.20 V off. The measured values were interpolated or scaled from other doses, and the other elements and quantities are unchecked at this one. No measured shift was compared for Bi.", "limits": "There is no silicon channel, gate metal or fixed charge, and the layer was put at the interface by hand. The potentials have no explicit long-range electrostatics. PET-MAD's energies favour large dipoles more than r²SCAN's do, so it probably exaggerates differences between layers. The slab's free faces can set its gap. The melt's height is fixed by an assumed volume for each oxide, which the added thickness mostly repeats.", "note": "This is one small glass. Its step scatters from glass to glass by 0.6 to 1.2 V, depending on the layer, so only the mean of many is a prediction. A state's shares are as the DFT code divides it among the atoms, and another division would give other shares.", "zero_of_the_shifts": "The blank only adds HfO₂ to HfO₂, which should shift nothing, yet its vacuum step lies 0.41 ± 0.05 V from that of the stack with no layer, for an unknown cause. So the zero of these shifts is unsure by about that much, and those from the blank were mostly more negative than the measured ones.", "threshold_shift_of_all_cells_V": {"mean": -0.987, "standard_error": 0.062, "cells": 127, "mean_from_the_stack_with_no_layer": -0.577}, "r2SCAN": {"vacuum_step_hafnia_less_silica_eV": -0.679, "slab_gap_eV": 3.253, "highest_filled_state_shares": {"O": 0.78, "Si": 0.0, "Hf": 0.03, "Bi": 0.2}, "lowest_empty_state_shares": {"O": 0.44, "Si": 0.01, "Hf": 0.02, "Bi": 0.53}, "threshold_shift_V": -0.39, "largest_force_left_eV_per_angstrom": 0.098, "dopants": {"Bi": {"effective_coordination_number": 3.55, "oxygen_bond_angstrom": 2.178, "share_of_its_oxygens_on_Si": 0.13, "share_of_its_oxygens_on_Hf": 0.71}}, "Si_O_Si_bridges": 46, "oxygens_on_one_Si": 4, "O_O_bonds": 0}, "HSE06_on_that_structure": {"vacuum_step_hafnia_less_silica_eV": -0.726, "slab_gap_eV": 3.965}, "structure_from_the_learned_potentials": {"cell_angstrom": [10.5, 10.5, 31.0], "elements": "O O Si O Si O Si O O O O Si O Si O O Si O O O O O O Si O O O O Si O O O Si Si Si O O Si O O Si O Si O O Si Si O O Si O Si Si O Si Si O O O O O O O O O O O Si O O Si Si O O Hf Hf O O O Hf Hf O O O O Hf Hf O Hf O Hf Hf O O O O O O O Hf Hf O O O O O O O O O Hf Hf O O O Hf Hf O O Hf O Hf O O O O Hf O Hf Hf O Hf Hf O O O O O Hf O Hf O O O O O Bi Bi O O O O Bi O Bi O Bi O Bi Bi O O Bi Bi Bi O O O Bi Bi O O O O", "tags": "000011001110110101010000001100001000010110110011101011110100011001001010111221221112122122212111212211112111122112121222212221112221122212121221111111111111111111111111111111", "positions_angstrom": [[2.664, 7.051, 7.389], [5.564, 3.476, 7.86], [6.219, 0.589, 6.89], [2.446, 10.055, 8.8], [4.42, 4.206, 11.667], [5.765, 0.044, 10.014], [6.163, 3.412, 6.359], [1.375, 8.033, 5.356], [3.717, 10.481, 11.84], [6.753, 6.711, 10.038], [10.013, 1.29, 11.895], [8.824, 4.387, 7.178], [2.774, 4.105, 11.902], [6.637, 2.22, 12.15], [7.292, 1.156, 8.002], [0.276, 7.015, 12.089], [5.41, 6.345, 5.866], [4.138, 7.143, 9.72], [6.736, 7.254, 5.557], [0.305, 10.018, 10.185], [0.376, 8.959, 7.607], [8.032, 5.595, 7.857], [9.531, 3.603, 8.418], [0.558, 3.048, 8.44], [3.46, 4.846, 8.438], [6.916, 9.828, 6.155], [4.932, 5.774, 11.77], [7.015, 2.251, 10.556], [0.179, 8.973, 6.009], [4.008, 6.889, 5.172], [3.392, 2.081, 8.46], [5.607, 4.732, 5.542], [1.291, 3.989, 11.151], [7.649, 8.38, 6.348], [3.836, 6.4, 8.316], [9.908, 4.815, 6.037], [5.872, 1.86, 5.893], [9.596, 10.392, 11.168], [5.21, 6.528, 7.465], [1.325, 7.767, 9.722], [9.65, 2.505, 12.878], [7.77, 8.082, 7.958], [5.354, 7.066, 10.801], [9.33, 6.879, 9.808], [9.162, 8.438, 5.71], [3.307, 0.58, 7.838], [7.96, 6.811, 8.937], [2.175, 8.02, 17.12], [10.159, 2.346, 14.43], [0.934, 4.253, 5.931], [0.958, 5.324, 10.328], [4.21, 3.451, 8.724], [7.103, 0.904, 9.623], [0.504, 8.105, 14.747], [1.101, 9.214, 9.035], [5.223, 10.139, 11.506], [0.987, 2.714, 5.31], [4.655, 3.526, 10.247], [1.383, 4.032, 7.461], [1.86, 5.415, 5.298], [4.829, 0.07, 7.586], [1.165, 2.889, 9.949], [8.354, 0.062, 10.163], [2.594, 0.757, 6.383], [7.766, 3.491, 6.378], [8.022, 2.7, 12.911], [0.278, 0.039, 5.502], [2.464, 6.873, 5.769], [5.504, 8.478, 11.631], [0.528, 1.597, 7.691], [0.307, 6.79, 10.503], [1.073, 1.298, 6.162], [4.942, 3.418, 22.128], [2.14, 1.598, 20.406], [9.164, 5.463, 21.76], [2.495, 8.698, 25.407], [1.024, 8.701, 24.014], [2.283, 9.435, 20.652], [8.995, 8.709, 23.807], [2.497, 1.696, 25.407], [3.657, 5.102, 21.606], [2.477, 6.756, 21.365], [10.253, 7.078, 22.183], [1.349, 10.45, 25.828], [4.184, 2.645, 17.892], [2.496, 5.194, 25.405], [10.412, 3.448, 24.292], [10.395, 5.21, 20.068], [7.749, 5.2, 25.391], [3.794, 6.947, 25.777], [5.159, 6.949, 24.302], [1.023, 3.392, 20.601], [3.792, 10.447, 25.782], [5.084, 1.379, 20.055], [2.511, 4.481, 19.624], [7.448, 2.56, 19.131], [8.996, 1.699, 23.809], [5.115, 7.584, 16.002], [1.027, 5.197, 24.008], [5.156, 10.448, 24.304], [0.455, 9.033, 16.584], [10.178, 8.692, 20.145], [7.733, 6.969, 22.056], [4.942, 6.777, 22.202], [3.741, 8.702, 23.821], [7.641, 0.051, 21.527], [7.263, 1.805, 16.289], [4.68, 10.395, 22.121], [6.645, 10.425, 18.472], [6.271, 8.7, 24.008], [5.16, 3.448, 24.301], [3.841, 1.793, 21.616], [10.072, 1.894, 20.175], [6.273, 1.697, 24.015], [2.395, 3.516, 22.027], [10.414, 6.949, 24.29], [6.377, 6.773, 20.571], [9.046, 6.952, 25.76], [6.603, 10.446, 25.826], [7.748, 8.7, 25.393], [8.999, 5.201, 23.806], [6.026, 1.718, 17.888], [1.349, 3.449, 25.828], [9.044, 10.451, 25.77], [3.745, 1.695, 23.821], [3.528, 5.35, 16.58], [3.567, 8.443, 21.714], [9.946, 7.583, 17.72], [7.75, 1.698, 25.397], [10.411, 10.451, 24.294], [3.793, 3.444, 25.777], [8.883, 8.741, 21.693], [0.672, 0.048, 20.3], [6.273, 5.2, 24.007], [6.604, 3.452, 25.822], [1.351, 6.946, 25.823], [10.263, 10.335, 22.135], [9.044, 3.45, 25.762], [4.051, 4.528, 18.285], [3.745, 5.195, 23.821], [6.067, 10.09, 20.327], [1.027, 1.7, 24.012], [6.605, 6.95, 25.821], [10.136, 3.643, 22.148], [1.507, 2.688, 16.838], [0.574, 10.389, 18.238], [7.888, 8.14, 17.632], [8.264, 2.112, 21.359], [6.187, 0.655, 12.496], [7.494, 8.497, 20.12], [2.856, 1.943, 14.107], [1.569, 0.044, 15.734], [9.289, 1.431, 16.51], [7.035, 6.48, 18.632], [9.424, 7.672, 13.506], [9.13, 9.925, 16.05], [2.999, 7.173, 15.448], [4.732, 0.438, 16.614], [2.245, 0.006, 13.518], [6.087, 5.631, 15.612], [6.092, 4.374, 17.402], [4.896, 5.374, 19.959], [0.98, 7.083, 19.511], [5.575, 9.68, 15.258], [2.596, 0.921, 17.453], [4.949, 8.394, 20.242], [5.453, 3.298, 12.581], [9.263, 9.404, 12.377], [8.036, 4.546, 18.461], [1.683, 3.394, 14.929], [3.712, 9.246, 14.426], [7.842, 6.593, 15.974], [7.64, 4.904, 20.556], [0.146, 3.711, 12.306]]}, "structure_after_r2SCAN": {"cell_angstrom": [10.5, 10.5, 31.0], "elements": "O O Si O Si O Si O O O O Si O Si O O Si O O O O O O Si O O O O Si O O O Si Si Si O O Si O O Si O Si O O Si Si O O Si O Si Si O Si Si O O O O O O O O O O O Si O O Si Si O O Hf Hf O O O Hf Hf O O O O Hf Hf O Hf O Hf Hf O O O O O O O Hf Hf O O O O O O O O O Hf Hf O O O Hf Hf O O Hf O Hf O O O O Hf O Hf Hf O Hf Hf O O O O O Hf O Hf O O O O O Bi Bi O O O O Bi O Bi O Bi O Bi Bi O O Bi Bi Bi O O O Bi Bi O O O O", "tags": "000011001110110101010000001100001000010110110011101011110100011001001010111221221112122122212111212211112111122112121222212221112221122212121221111111111111111111111111111111", "positions_angstrom": [[2.664, 7.051, 7.389], [5.564, 3.476, 7.86], [6.219, 0.589, 6.89], [2.446, 10.055, 8.8], [4.416, 4.203, 11.657], [5.808, 0.005, 9.965], [6.163, 3.412, 6.359], [1.375, 8.033, 5.356], [3.738, 10.507, 11.71], [6.756, 6.698, 10.03], [9.996, 1.291, 11.85], [8.824, 4.387, 7.178], [2.769, 4.13, 11.882], [6.633, 2.216, 12.126], [7.292, 1.156, 8.002], [0.229, 6.922, 12.034], [5.41, 6.345, 5.866], [4.138, 7.14, 9.717], [6.736, 7.254, 5.557], [0.327, 10.022, 10.177], [0.376, 8.959, 7.607], [8.032, 5.595, 7.857], [9.531, 3.603, 8.418], [0.558, 3.048, 8.44], [3.46, 4.846, 8.438], [6.916, 9.828, 6.155], [4.946, 5.769, 11.764], [7.0, 2.244, 10.531], [0.179, 8.973, 6.009], [4.008, 6.889, 5.172], [3.392, 2.081, 8.46], [5.607, 4.732, 5.542], [1.29, 3.987, 11.127], [7.649, 8.38, 6.348], [3.836, 6.4, 8.316], [9.908, 4.815, 6.037], [5.872, 1.86, 5.893], [9.601, 10.387, 11.138], [5.21, 6.528, 7.465], [1.331, 7.76, 9.713], [9.643, 2.5, 12.833], [7.77, 8.082, 7.958], [5.358, 7.06, 10.791], [9.34, 6.871, 9.759], [9.162, 8.438, 5.71], [3.307, 0.58, 7.838], [7.957, 6.808, 8.929], [2.282, 7.826, 16.838], [10.149, 2.288, 14.37], [0.934, 4.253, 5.931], [0.968, 5.296, 10.256], [4.21, 3.451, 8.724], [7.121, 0.897, 9.609], [0.609, 7.959, 14.52], [1.106, 9.208, 9.033], [5.238, 10.131, 11.44], [0.987, 2.714, 5.31], [4.653, 3.519, 10.245], [1.383, 4.032, 7.461], [1.86, 5.415, 5.298], [4.829, 0.07, 7.586], [1.172, 2.872, 9.941], [8.385, 0.066, 10.11], [2.594, 0.757, 6.383], [7.766, 3.491, 6.378], [8.018, 2.723, 12.862], [0.278, 0.039, 5.502], [2.464, 6.873, 5.769], [5.521, 8.474, 11.607], [0.528, 1.597, 7.691], [0.307, 6.755, 10.453], [1.073, 1.298, 6.162], [5.026, 3.156, 21.748], [2.22, 1.326, 20.052], [9.23, 5.192, 21.392], [2.571, 8.429, 25.036], [1.101, 8.432, 23.642], [2.341, 9.153, 20.308], [9.071, 8.44, 23.435], [2.573, 1.427, 25.035], [3.738, 4.838, 21.247], [2.554, 6.499, 21.038], [10.334, 6.8, 21.781], [1.425, 10.18, 25.456], [4.23, 2.437, 17.575], [2.572, 4.925, 25.033], [10.489, 3.178, 23.92], [10.461, 4.936, 19.701], [7.826, 4.93, 25.02], [3.87, 6.678, 25.406], [5.235, 6.679, 23.93], [1.1, 3.127, 20.231], [3.869, 10.178, 25.411], [5.17, 1.138, 19.689], [2.574, 4.264, 19.269], [7.564, 2.298, 18.724], [9.072, 1.429, 23.438], [5.171, 7.373, 15.649], [1.104, 4.928, 23.637], [5.233, 10.179, 23.932], [0.54, 8.817, 16.374], [10.228, 8.447, 19.799], [7.81, 6.699, 21.687], [5.024, 6.518, 21.83], [3.818, 8.433, 23.45], [7.723, -0.181, 21.122], [7.295, 1.558, 15.936], [4.76, 10.122, 21.734], [6.686, 10.178, 18.082], [6.347, 8.43, 23.636], [5.236, 3.178, 23.929], [3.929, 1.538, 21.251], [10.127, 1.635, 19.83], [6.349, 1.427, 23.643], [2.473, 3.256, 21.653], [10.49, 6.68, 23.918], [6.447, 6.513, 20.205], [9.122, 6.682, 25.388], [6.679, 10.177, 25.454], [7.824, 8.431, 25.021], [9.075, 4.931, 23.435], [6.064, 1.493, 17.539], [1.425, 3.179, 25.456], [9.12, 10.182, 25.398], [3.821, 1.426, 23.449], [3.609, 5.127, 16.192], [3.663, 8.191, 21.349], [9.999, 7.331, 17.386], [7.827, 1.428, 25.026], [10.487, 10.182, 23.923], [3.869, 3.175, 25.405], [8.932, 8.486, 21.33], [0.736, -0.206, 19.991], [6.349, 4.93, 23.635], [6.68, 3.183, 25.451], [1.428, 6.677, 25.451], [10.318, 10.07, 21.791], [9.12, 3.181, 25.391], [4.11, 4.32, 17.929], [3.821, 4.925, 23.449], [6.138, 9.825, 19.94], [1.103, 1.43, 23.641], [6.681, 6.681, 25.449], [10.22, 3.379, 21.778], [1.532, 2.471, 16.743], [0.615, 10.172, 17.961], [7.954, 7.879, 17.253], [8.318, 1.88, 20.988], [6.191, 0.642, 12.453], [7.543, 8.241, 19.767], [2.795, 1.862, 13.909], [1.63, -0.12, 15.511], [9.297, 1.191, 16.328], [7.096, 6.229, 18.261], [9.397, 7.634, 13.439], [9.208, 9.692, 15.767], [3.048, 7.032, 15.11], [4.76, 0.265, 16.272], [2.227, -0.094, 13.333], [6.095, 5.391, 15.265], [6.142, 4.136, 17.055], [4.969, 5.125, 19.6], [1.065, 6.814, 19.277], [5.628, 9.486, 14.953], [2.67, 0.695, 17.234], [5.01, 8.129, 19.855], [5.449, 3.292, 12.567], [9.254, 9.384, 12.319], [8.111, 4.311, 18.079], [1.693, 3.28, 14.869], [3.745, 9.106, 14.145], [7.886, 6.328, 15.612], [7.707, 4.631, 20.175], [0.137, 3.711, 12.274]]}, "run_times": ["melt and quench of 2 cells with the learned potential PET-MAD, 64 runs (174 atoms): 2,103 to 5,799 s each on 4 vCPUs (AMD EPYC, Intel Xeon).", "r²SCAN relaxation, 127 runs (174 atoms): 125 to 728 s each on 16 vCPUs (AMD EPYC, Intel Xeon).", "HSE06 single point, 4 runs (174 atoms): 515 to 901 s each on 16 vCPUs (AMD EPYC)."]}